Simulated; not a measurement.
{"subject": "a clean grain boundary", "material": "Nb (bcc)", "boundary": "Σ17 (410)[001] symmetric tilt boundary", "method": "Plane-wave PAW DFT in our DFT code, at 0 K, without vibrations or spin–orbit coupling. The cell is a periodic bicrystal of 64 atoms, with two equivalent boundaries about 13 Å apart. r²SCAN relaxed its atoms (to 0.01 eV/Å, from a shaken start in place of the program's test for saddles) and its third vector, with the other two held at r²SCAN's bulk lattice. The boundary's energy is the bicrystal's excess over the perfect crystal, on the same k-points in the plane. The work of separation is the energy to part one boundary into two faces in the same repeat, so it has no plastic work and no larger reconstruction. The faces are as the cut leaves them, and may keep part of the boundary. r²SCAN relaxed the faces on a coarser mesh, and their energy is on the bicrystal's. The values in PBEsol and RPBE are single points on r²SCAN's structures, scaled evenly to each method's own bulk volume. The bicrystal's mesh has 80 k-points, a Gaussian smearing of 0.15 eV is extrapolated to none, and the smooth cutoff's middle is 450 eV in r²SCAN, 450 eV in PBEsol and 450 eV in RPBE. The search for lower electronic states was on for these energies.", "search": "Potentials only proposed the structures. 1,836 trials, many with annealing, varied the grains' slide and the boundary's number of atoms, in repeats of up to 2 coincidence cells. Most ran on the learned potential NEP89, and the learned potential PET-MAD ranked the best. The first two searches, which were independent, ended on the same energy. r²SCAN relaxed 5 candidates, and this is the lowest that ended soundly, or the simplest within 0.003 J/m² plus 0.7% of it. The cut is the weakest that the potential found among 46 flat and wavy ones, with the two weakest compared in r²SCAN.", "lab_check": "This sort missed its lab check, of clean boundaries in metals. The median of three of our higher-energy boundaries stood for a polycrystal. The energies were measured hot, and ours are at 0 K. Works of separation are unchecked.", "our_tests": "These are of samples from all our crystals. Of 62 boundaries searched again, about three times as long and from other seeds, 4 fell by 3 to 5% in energy and no other by over 1%. In 30, grains 1.7 times as thick changed the energy by 1.3% on average (at most 6.5%), and the excess volume by 0.03 Å (10% of its mean). Relaxing 13 again, with no symmetry and the program's own tolerances and test for saddles, left 12 within 0.5%, while one grain of the other transformed. On six, VASP's r²SCAN was within 3% of our DFT code's in the work of separation, and in the energy within 4%, or 0.003 J/m² for a twin of 0.02.", "doubts": ["Some of these results are doubtful; see the notes after them."], "geometry": {"relation": "The upper grain is the lower one turned by 180° about the boundary's normal.", "disorientation_deg": 28.1, "lower_grain's_directions": {"x": "[001]", "y": "[1-40]"}, "r²SCAN_lattice_constants_A": [3.303, 3.303, 3.303], "in_series": ["symmetric tilt about [001], at 28.1° (the tilt angle, which is 0° on (100))"]}, "boundary_energy_J_m2": {"r²SCAN": 1.182, "PBEsol": 1.248, "RPBE": 1.145}, "work_of_separation_J_m2": {"r²SCAN": 3.78, "PBEsol": 4.05, "RPBE": 3.23}, "agreement": "The methods agree on the sign of the boundary's energy, and span 9% of r²SCAN's value. The methods agree on the sign of the work of separation, and span 22% of r²SCAN's value.", "r²SCAN_plain_faces": {"about": "r²SCAN relaxed the perfect crystal's slab, 14 Å thick or more and in its smallest repeat, at the flat cut on this plane that the potential found weakest. Where the grains' planes differ, it's the mean of their two slabs. The work to those faces is the work of that cleaving less the boundary's energy.", "work_of_cleaving_the_perfect_crystal_J_m2": 4.91, "work_of_separation_to_those_faces_J_m2": 3.73}, "r²SCAN_form": {"about": "A bond joins atoms within 3.99 Å. An atom is disturbed if its nearest shells, of twelve or more atoms, lie, as a root mean square, over a tenth of the shortest bond from their places in either grain. A hole's radius is the distance from its middle to the nearest nucleus. Counts are for one boundary.", "excess_volume_A3_per_A2": 0.13, "repeat_in_coincidence_cells": 1, "repeat's_area_A2": 45.0, "the_boundary's_plane_is": "no mirror or glide plane", "disturbed_atoms_per_nm2": 28.9, "net_bonds_missing_per_nm2": 13.3, "bonds_cut_in_separation_per_nm2": 44.5, "shortest_distances_A": {"bicrystal": {"Nb–Nb": 2.53}, "bulk": {"Nb–Nb": 2.86}}, "roomiest_hole's_radius_A": {"bicrystal": 2.33, "bulk": 1.85}}, "r²SCAN_sites": {"about": "The 12 most disturbed of the boundary's unlike sites, and then the bulk's.", "columns": ["element", "height_over_the_boundary_A", "in_each_repeat", "bonds", "shortest_bond_A", "mean_bond_A", "voronoi_volume_A3", "bader_charge_e"], "rows": [["Nb", 0.48, 1, 14, 2.83, 3.11, 19.8, 0.15], ["Nb", -0.89, 1, 12, 2.53, 3.0, 17.8, -0.23], ["Nb", 0.49, 1, 13, 2.68, 2.98, 17.2, -0.06], ["Nb", -0.88, 1, 12, 2.6, 2.98, 17.7, -0.21], ["Nb", 0.48, 1, 15, 2.94, 3.19, 20.6, 0.13], ["Nb", 1.7, 1, 12, 2.6, 3.0, 18.6, -0.06], ["Nb", 1.61, 1, 12, 2.53, 3.03, 19.2, -0.02], ["Nb", -1.63, 1, 13, 2.75, 3.08, 19.4, 0.04], ["Nb", -1.76, 1, 13, 2.72, 3.04, 18.5, 0.0], ["Nb", -1.19, 1, 14, 2.76, 3.05, 18.0, 0.02], ["Nb", 2.68, 1, 13, 2.73, 3.02, 17.8, -0.07], ["Nb", 2.65, 1, 13, 2.75, 3.03, 18.4, -0.05], ["Nb", "bulk", null, 14, 2.86, 3.05, 18.0, 0.0]]}, "r²SCAN_other_forms": [{"repeat_in_coincidence_cells": 1, "boundary_energy_J_m2": 1.233, "excess_volume_A3_per_A2": 0.19}, {"repeat_in_coincidence_cells": 1, "boundary_energy_J_m2": 1.257, "excess_volume_A3_per_A2": 0.24}], "r²SCAN_structure": {"about": "The relaxed bicrystal, in Cartesian Å. One boundary lies at z = 12.95, and the other at about 0.", "cell": [[3.303, 0.0, 0.0], [0.0, 13.62, 0.0], [0.0, 0.0, 25.894]], "atoms": ["Nb 0.00 12.00 0.48", "Nb 1.65 3.71 0.48", "Nb 1.65 6.98 0.49", "Nb 1.65 0.62 1.61", "Nb 0.00 9.11 1.70", "Nb 0.00 5.67 2.15", "Nb 0.00 2.55 2.65", "Nb 1.65 11.07 2.68", "Nb 1.65 7.76 3.56", "Nb 0.00 13.00 3.69", "Nb 1.65 4.47 3.94", "Nb 1.65 1.33 4.71", "Nb 0.00 9.84 4.73", "Nb 0.00 6.55 5.35", "Nb 1.65 11.83 5.88", "Nb 0.00 3.27 5.91", "Nb 1.65 8.65 6.71", "Nb 0.00 0.14 6.89", "Nb 1.65 5.30 7.16", "Nb 1.65 2.08 7.96", "Nb 0.00 10.63 7.98", "Nb 0.00 7.41 8.52", "Nb 0.00 4.09 9.09", "Nb 1.65 12.54 9.09", "Nb 1.65 9.46 9.98", "Nb 0.00 0.95 10.07", "Nb 1.65 6.18 10.27", "Nb 1.65 2.86 11.19", "Nb 0.00 11.34 11.31", "Nb 0.00 8.15 11.76", "Nb 1.65 13.40 12.06", "Nb 0.00 4.84 12.07", "Nb 0.00 1.62 13.43", "Nb 1.65 9.91 13.43", "Nb 1.65 6.64 13.44", "Nb 1.65 13.00 14.55", "Nb 0.00 4.51 14.64", "Nb 0.00 7.95 15.10", "Nb 0.00 11.07 15.60", "Nb 1.65 2.55 15.63", "Nb 1.65 5.86 16.51", "Nb 0.00 0.62 16.64", "Nb 1.65 9.15 16.89", "Nb 1.65 12.29 17.66", "Nb 0.00 3.78 17.68", "Nb 0.00 7.07 18.29", "Nb 1.65 1.79 18.83", "Nb 0.00 10.35 18.85", "Nb 1.65 4.97 19.65", "Nb 0.00 13.48 19.84", "Nb 1.65 8.32 20.10", "Nb 1.65 11.54 20.90", "Nb 0.00 2.99 20.92", "Nb 0.00 6.21 21.47", "Nb 0.00 9.53 22.03", "Nb 1.65 1.08 22.04", "Nb 1.65 4.16 22.93", "Nb 0.00 12.67 23.02", "Nb 1.65 7.44 23.22", "Nb 1.65 10.76 24.14", "Nb 0.00 2.28 24.26", "Nb 0.00 5.47 24.71", "Nb 1.65 0.22 25.01", "Nb 0.00 8.78 25.01"]}, "notes_on_the_results": {"doubts": ["With all its atoms free, the cleaved cell's thin grains or its second boundary changed, and r²SCAN's work of separation was 3.77 J/m². So the half of it around that boundary was held, which can leave the work a few per cent high.", "On the final mesh the cleaved cell has a force of 0.2 eV/Å left, counting its held atoms.", "The grains are distorted even in their middles (an atom's neighbours lie up to 0.19 Å from their places), so the two boundaries interact. ", "Its other forms may differ from it only in their grains' thickness."]}, "run_times": ["search for the boundary's low forms, on the learned potential NEP89 (in LAMMPS) and the learned potential PET-MAD, 2 runs: 292 to 399 s each on 16 vCPUs (Intel Xeon).", "r²SCAN relaxation of the bulk, in our DFT code (1 atoms): 16 s on 16 vCPUs (AMD EPYC).", "r²SCAN relaxation of one form of the boundary, with single points of it and of the perfect crystal, in our DFT code, 5 runs (62 to 64 atoms): 484 to 698 s each on 16 vCPUs (AMD EPYC 9755, Intel Xeon, Intel Xeon 6975P-C).", "r²SCAN single points of the bicrystal and the perfect crystal, in our DFT code (64 atoms): 2,133 s on 16 vCPUs (Intel Xeon).", "search for the weakest cut, on the learned potential PET-MAD, 2 runs (64 atoms): 89 to 112 s each on 16 vCPUs (AMD EPYC).", "r²SCAN relaxation and single point of the cleaved cell, in our DFT code, 2 runs (64 atoms): 999 to 1,117 s each on 16 vCPUs (AMD EPYC, Intel Xeon).", "r²SCAN relaxation and single point of the cleaved cell, in our DFT code, 3 runs (35 to 64 atoms): 37 to 39 s each on one H100.", "PBEsol relaxation of the bulk, in our DFT code (1 atoms): 12 s on 16 vCPUs (AMD EPYC).", "PBEsol single points of the bicrystal and the perfect crystal, in our DFT code (64 atoms): 25 s on one H100.", "PBEsol single point of the cleaved cell, in our DFT code (64 atoms): 17 s on one H100.", "RPBE relaxation of the bulk, in our DFT code (1 atoms): 12 s on 16 vCPUs (AMD EPYC).", "RPBE single points of the bicrystal and the perfect crystal, in our DFT code (64 atoms): 29 s on one H100.", "RPBE single point of the cleaved cell, in our DFT code (64 atoms): 17 s on one H100.", "r²SCAN single points of the bicrystal and the perfect crystal, in our DFT code, 2 runs (62 to 64 atoms): 51 to 58 s each on one H100.", "search for the perfect crystal's weakest flat cut, on the learned potential PET-MAD (35 atoms): 25 s on 8 vCPUs (Intel Xeon)."]}